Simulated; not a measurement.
{"formula": "Cd3Ga2Te6", "space_group": "C2", "property": "electric field gradients and quadrupole couplings", "method": {"name": "r²SCAN+rVV10", "program": "dft", "known_error": "In our tests on 74 crystals, 83 quadrupole couplings of various elements lay typically 10% from the measured ones, and within 25% four times in five, though small ones can be far off."}, "notes": ["The gradients are for atoms at rest. Vzz is the tensor's principal value of largest size. A coupling is the size of eQVzz/h, for the isotope's tabulated quadrupole moment Q (Stone, IAEA, INDC(NDS)-0833, 2021). A site's number counts its element's sites in the structure's order.", "Spin–orbit coupling is left out, which can move the gradients at and beside Te. In our tests it moved some heavy elements' by next to nothing, and Bi's in Bi₂Se₃ by over half.", "The remaining notes are on the crystal's structure and ground state.", "Without spin–orbit coupling, a narrow gap in r²SCAN+rVV10 of a compound of Sb, Te, Hg or Tl can be too wide as well as too narrow.", "With spin–orbit coupling a gap in r²SCAN+rVV10 is usually too narrow, so it needn't be nearer the real one than the gap without."], "caution": "Some of these results are doubtful; see the notes after them.", "values": {"sites": {"Cd1": {"Vzz_1e21_V_per_m2": -7.61, "asymmetry": 0.9}, "Cd2": {"Vzz_1e21_V_per_m2": -3.4, "asymmetry": 0.8}, "Ga": {"Vzz_1e21_V_per_m2": 2.28, "asymmetry": 0.91, "Vzz_axis": "at 82° to its shortest bond (to Te)", "isotope": "69Ga", "quadrupole_coupling_size_MHz": 9.41, "highest_NQR_line_MHz": 5.32}, "Te1": {"Vzz_1e21_V_per_m2": 25.5, "asymmetry": 0.94}, "Te2": {"Vzz_1e21_V_per_m2": -29.5, "asymmetry": 0.59}, "Te3": {"Vzz_1e21_V_per_m2": 18.6, "asymmetry": 0.16}}}, "structure": {"cell": {"a": 14.082, "b": 6.208, "c": 8.802, "beta": 110.24}, "sites": [["Cd", "2a", 0, 0, 0], ["Cd", "4c", 0.158, 0.4632, 0.8122], ["Ga", "4c", 0.1691, 0.4585, 0.3437], ["Te", "4c", 0.014, 0.2037, 0.2889], ["Te", "4c", 0.1576, 0.7447, 0.5612], ["Te", "4c", 0.1677, 0.6994, 0.0926]], "relaxed_in": "r²SCAN+rVV10", "starting_structure": "a calculated one from the Alexandria database"}, "ground_state": {"method": "r²SCAN+rVV10", "program": "dft", "energy_above_hull_meV_per_atom": 18, "magnetic_order": "none"}, "notes_on_the_results": {"notes": ["By Löwdin's projections, Ga's p orbital along the axis of Vzz holds 0.61 electrons, and the two across it 0.64 each on average. These counts move charge from anions to cations, so they compare only between sites with like neighbours, and to about 0.03 electron. In our tests an imbalance of under 0.2 electron followed the gradient poorly.", "Where the asymmetry is near 1, Vzz's sign and axis say little."]}, "run_times": {"this_property": ["r²SCAN+rVV10 single point with electric field gradients (11 atoms, 120 k-points): 18 s on 16 vCPUs (Intel Xeon).", "r²SCAN+rVV10 single point (11 atoms, 120 k-points): 27 s on 16 vCPUs (Intel Xeon).", "Together these used 12 vCPU-minutes."]}}